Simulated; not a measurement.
{"formula": "Mg3Rh4Ge", "space_group": "P4/mmm", "property": "relaxed structure and formation energy", "method": {"name": "r²SCAN", "program": "dft", "known_error": "On alloys and other crystals with few anions or none in our tests, it missed measured formation enthalpies by 0.05 eV per atom and volumes by 1.5% on average. Its competing phases and elements may have used one too. Put on one zero, their energies agreed within 0.13 meV per atom in nine of ten, but about one magnetic run in fifty ended in another state."}, "notes": ["A learned potential took the relaxation's first steps, and DFT finished it. No distortion of lower symmetry was looked for, except any that an order of spins or orbitals brings, so the crystal may be unstable against one.", "The hull is built from a list of measured and predicted phases of these elements, in the same method. Most of those were relaxed by a learned potential and then loosely by DFT, which in a few left the potential's cell as it was.", "In our tests the cohesive energies of 22 transition metals missed by 0.4 eV per atom on average, and a compound carries its elements' errors in proportion.", "The states at the Fermi level are averaged over about 0.1 eV.", "A label such as Mg1 counts that element's sites, in the structure's order.", "The formation energy is relative to hcp Mg, fcc Rh and diamond Ge."], "structure": {"cell": {"a": 4.308, "c": 6.139}, "sites": [["Mg", "1a", 0, 0, 0], ["Mg", "1b", 0, 0, 0.5], ["Mg", "1c", 0.5, 0.5, 0], ["Rh", "4i", 0, 0.5, 0.2616], ["Ge", "1d", 0.5, 0.5, 0.5]], "relaxed_in": "r²SCAN", "before_relaxation": {"source": "a calculated one from the Open Quantum Materials Database", "space_group": "P4/mmm", "cell": {"a": 4.352, "c": 6.186}, "sites": [["Mg", "1a", 0, 0, 0], ["Mg", "1b", 0, 0, 0.5], ["Mg", "1c", 0.5, 0.5, 0], ["Rh", "4i", 0, 0.5, 0.2604], ["Ge", "1d", 0.5, 0.5, 0.5]]}}, "values": {"formation_energy_eV_per_atom": -0.626, "energy_above_hull_meV_per_atom": 0, "cohesive_energy_eV_per_atom": 4.47, "band_gap_eV": 0.0, "states_at_fermi_level_per_eV_per_atom": 0.31, "unenhanced_sommerfeld_coefficient_mJ_per_K2_per_mol_of_atoms": 0.72, "density_g_per_cm3": 8.12, "volume_Å3_per_atom": 14.24, "magnetic_order": "none", "dimensions_of_bonding": 3, "is_polar": false, "nearest_neighbours_Å": {"Mg–Rh": 2.6, "Rh–Ge": 2.6}, "neighbours": {"Mg1": "8 Rh at 2.69 Å and 6 Mg (4 at 3.05 and 2 at 3.07 Å)", "Mg2": "8 Rh at 2.60 Å, 4 Ge at 3.05 Å and 2 Mg at 3.07 Å", "Mg3": "8 Rh at 2.69 Å, 4 Mg at 3.05 Å and 2 Ge at 3.07 Å", "Rh": "6 Mg (2 at 2.60 and 4 at 2.69 Å), 2 Ge at 2.60 Å and 5 Rh (1 at 2.93 and 4 at 3.05 Å)", "Ge": "8 Rh at 2.60 Å and 6 Mg (4 at 3.05 and 2 at 3.07 Å)"}, "lowest_mixture_of_other_formulas": [{"formula": "Mg5Rh6Ge", "space_group": "Immm", "share_of_atoms": 0.5, "formation_energy_eV_per_atom": -0.583, "structure_is_from": "Alexandria"}, {"formula": "Mg2Rh3Ge", "space_group": "P-3m1", "share_of_atoms": 0.5, "formation_energy_eV_per_atom": -0.659, "structure_is_from": "OQMD"}], "energy_above_that_mixture_meV_per_atom": -5}, "notes_on_the_results": {"notes": ["Another structure of this formula, one built by analogy with a form of Mg₃Rh₄Sb, in space group R-3m, is level with the crystal, and has nearly the same volume.", "The relaxed crystal is itself among the listed phases, one from OQMD.", "No lower state came from starting with parallel spins."]}, "run_times": {"relaxation_and_ground_state": ["The learned potential PET-MAD, first guess at the structure, which DFT may not use (8 atoms): 15 s on 4 vCPUs (AMD EPYC).", "r²SCAN single point, 5 runs (8 atoms): from 9 s (256 k-points, light settings) to 16 s (256 k-points, spin-polarised, light settings) on 4 vCPUs (AMD EPYC), summing to 60 s.", "r²SCAN relaxation (8 atoms, 360 k-points, 6 steps): 22 s on 4 vCPUs (AMD EPYC).", "r²SCAN single point with band energies (8 atoms, 392 k-points, bands at 193 k-points): 15 s on 4 vCPUs (AMD EPYC).", "Together these used 7.5 vCPU-minutes."]}}